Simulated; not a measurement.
{"formula": "Sr4Ga2O7", "space_group": "P2_1/c", "property": "relaxed structure and formation energy", "method": {"name": "r²SCAN", "program": "dft", "known_error": "On oxides and halides in our tests, it missed measured formation enthalpies by 0.07 eV per atom and volumes by 1% on average. Its competing phases and elements may have used any of our builds. Put on one zero, their energies agreed within 0.13 meV per atom in nine of ten, but about one magnetic run in fifty ended in another state."}, "notes": ["A learned potential took the relaxation's first steps, and DFT finished it. No distortion of lower symmetry was looked for, except any that an order of spins or orbitals brings, so the crystal may be unstable against one.", "The hull is built from a list of measured and predicted phases of these elements, in the same method. Most of those were relaxed by a learned potential and then loosely by DFT, which in a few left the potential's cell as it was.", "A label such as Sr1 counts that element's sites, in the structure's order.", "The formation energy is relative to fcc Sr (ferromagnetic in r²SCAN, unlike the real metal; the moments lower that metal by about 8 meV per Sr atom), α-Ga and O₂ molecules.", "Our list of phases has no other structure of this formula, so none was compared.", "The gap in r²SCAN is typically 20 to 30% too narrow, by our tests."], "structure": {"cell": {"a": 16.947, "b": 10.21, "c": 7.01, "beta": 97.86}, "sites": [["Sr", "4e", 0.0888, 0.2074, 0.994], ["Sr", "4e", 0.0922, 0.5671, 0.1493], ["Sr", "4e", 0.242, 0.7139, 0.4609], ["Sr", "4e", 0.2523, 0.0475, 0.2935], ["Sr", "4e", 0.407, 0.2333, 0.0445], ["Sr", "4e", 0.4161, 0.6057, 0.148], ["Ga", "4e", 0.0685, 0.57, 0.7072], ["Ga", "4e", 0.268, 0.0629, 0.7991], ["Ga", "4e", 0.4115, 0.5759, 0.6855], ["O", "2a", 0, 0, 0], ["O", "4e", 0.0098, 0.1391, 0.6588], ["O", "4e", 0.1104, 0.0817, 0.3291], ["O", "4e", 0.1415, 0.6987, 0.6935], ["O", "4e", 0.1851, 0.0335, 0.937], ["O", "4e", 0.2523, 0.5616, 0.1076], ["O", "4e", 0.2925, 0.2269, 0.731], ["O", "4e", 0.336, 0.6797, 0.7769], ["O", "4e", 0.3622, 0.5057, 0.4502], ["O", "4e", 0.4254, 0.062, 0.3567], ["O", "4e", 0.4962, 0.681, 0.6708]], "relaxed_in": "r²SCAN", "before_relaxation": {"source": "a guess, made by putting other elements into another crystal's structure, and relaxing or resizing it with learned potentials", "space_group": "P2_1/c", "cell": {"a": 17.042, "b": 10.227, "c": 7.015, "beta": 98.04}, "sites": [["Sr", "4e", 0.0865, 0.2066, 0.9915], ["Sr", "4e", 0.095, 0.5645, 0.1444], ["Sr", "4e", 0.2418, 0.7127, 0.4596], ["Sr", "4e", 0.2525, 0.0486, 0.2904], ["Sr", "4e", 0.4085, 0.2315, 0.0421], ["Sr", "4e", 0.4155, 0.6041, 0.1482], ["Ga", "4e", 0.0688, 0.5691, 0.7073], ["Ga", "4e", 0.2689, 0.064, 0.7978], ["Ga", "4e", 0.4105, 0.5767, 0.6864], ["O", "2a", 0, 0, 0], ["O", "4e", 0.0087, 0.1367, 0.6561], ["O", "4e", 0.1117, 0.0829, 0.3263], ["O", "4e", 0.141, 0.6986, 0.692], ["O", "4e", 0.1856, 0.038, 0.9336], ["O", "4e", 0.2517, 0.5602, 0.1055], ["O", "4e", 0.2961, 0.2268, 0.7324], ["O", "4e", 0.3343, 0.6787, 0.7767], ["O", "4e", 0.362, 0.5074, 0.4497], ["O", "4e", 0.4258, 0.061, 0.357], ["O", "4e", 0.4944, 0.6831, 0.6732]]}}, "values": {"formation_energy_eV_per_atom": -2.713, "energy_above_hull_meV_per_atom": 0, "cohesive_energy_eV_per_atom": 5.23, "band_gap_eV": 3.82, "gap_is_direct": true, "least_direct_gap_eV": 3.82, "density_g_per_cm3": 4.99, "volume_Å3_per_atom": 15.41, "magnetic_order": "none", "dimensions_of_bonding": 3, "is_polar": false, "nearest_neighbours_Å": {"Ga–O": 1.8, "Sr–O": 2.44}, "neighbours": {"Sr1": "6 O at 2.45 to 2.66 Å", "Sr2": "7 O (6 at 2.53 to 2.77 and 1 at 3.16 Å) and 1 Ga at 3.07 Å [1 more O at 3.46 Å]", "Sr3": "8 O at 2.44 to 2.95 Å", "Sr4": "7 O at 2.46 to 3.16 Å and 1 Ga at 3.16 Å [1 more O at 3.28 Å]", "Sr5": "7 O at 2.44 to 2.79 Å", "Sr6": "8 O (7 at 2.56 to 2.87 and 1 at 3.45 Å) and 3 Ga (1 at 3.25, 1 at 3.26 and 1 at 3.33 Å) [2 more O at 3.81 to 3.86 Å]", "Ga1, Ga2 and Ga3": "4 O at 1.80 to 1.92 Å [GaO₄ tetrahedron, angles 97 to 126°]", "O1": "2 Ga at 1.87 Å (180° apart) and 4 Sr (2 at 2.60 and 2 at 3.16 Å)", "O2, O3 and O5": "1 Ga at 1.84 to 1.87 Å and 4 Sr at 2.45 to 2.76 Å", "O4 and O11": "1 Ga at 1.81 to 1.82 Å and 4 Sr (3 at 2.44 to 2.56 and 1 at 3.16 to 3.45 Å)", "O6, O8 and O10": "1 Ga at 1.84 Å and 5 Sr at 2.44 to 2.95 Å", "O7": "1 Ga at 1.80 Å and 3 Sr (1 at 2.46, 1 at 2.52 and 1 at 2.73 Å)", "O9": "2 Ga at 1.89 and 1.92 Å (149° apart) and 3 Sr (1 at 2.61, 1 at 2.63 and 1 at 2.95 Å)"}, "shortest_distances_of_other_pairs_Å": {"Sr–Sr": 3.46, "Ga–Ga": 3.67}, "lowest_mixture_of_other_formulas": [{"formula": "Sr2Ga2O5", "space_group": "Pbca", "share_of_atoms": 0.692, "formation_energy_eV_per_atom": -2.596, "structure_is_from": "the Materials Project"}, {"formula": "SrO", "space_group": "Fm-3m", "share_of_atoms": 0.308, "formation_energy_eV_per_atom": -2.976, "structure_is_from": "the Materials Project"}], "energy_above_that_mixture_meV_per_atom": 0}, "notes_on_the_results": {"notes": ["Through its 6 to 8 O, each Sr shares faces with 1 to 7 Sr and 0 to 1 Ga, edges with 1 to 6 Sr and 1 to 4 Ga, and corners with 2 to 9 Sr and 1 to 4 Ga. Through its 4 O, Ga1 shares edges with 5 Sr, and corners with 6 Sr and 1 Ga (Ga–O–Ga 180°). Through its 4 O, Ga2 shares a face with 1 Sr, edges with 3 Sr, and corners with 6 Sr and 1 Ga (Ga–O–Ga 149°). Through its 4 O, Ga3 shares edges with 6 Sr, and corners with 5 Sr and 1 Ga (Ga–O–Ga 149°).", "The relaxed crystal is itself among the listed phases, one built by analogy with a form of Ba₄Ga₂O₇.", "No moments survive from a start with parallel spins.", "The band gap is direct, at Γ."]}, "run_times": {"relaxation_and_ground_state": ["The learned potential PET-MAD, first guess at the structure, which DFT may not use (78 atoms): 15 s on 4 vCPUs (AMD EPYC).", "r²SCAN single point, 2 runs (78 atoms): 32 s (36 k-points) and 35 s (12 k-points, spin-polarised) on 16 vCPUs (AMD EPYC).", "r²SCAN relaxation (78 atoms, 12 k-points, 6 steps): 38 s on 16 vCPUs (AMD EPYC).", "r²SCAN single point with band energies, 2 runs (78 atoms, 12 k-points): 25 s (bands at 5 k-points) and 43 s (bands at 27 k-points) on 16 vCPUs (AMD EPYC).", "Together these used 47 vCPU-minutes."]}}